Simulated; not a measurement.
{"formula": "Sr8P5Te", "space_group": "I-4", "property": "optical response and colour of a metal", "method": {"name": "r²SCAN+rVV10", "program": "dft", "known_error": "In our tests on 21 metals, its reflectance near 633 nm missed the measured one by 4 percentage points in the median, but by 19 to 28 in copper, TiN and AuAl₂, and in an earlier test by 38 in VN."}, "notes": ["The spectrum is that of independent particles, without local fields or spin–orbit coupling. The free electrons' damping isn't calculated, but taken as 0.1 eV. The transitions between bands are smeared by 0.1 eV, and their lifetimes, which would smooth peaks and dips, are left out.", "A reflectance is a flat surface's at normal incidence, and the colour is that of its mirror reflection in daylight. They and ε are means over polarisations. The film is free-standing and has that mean ε, and the sunlight is AM1.5G. The sphere is far smaller than the wavelength, and a value for a range is a mean over photon energy.", "The lowest plasmon is taken as the first energy at which ε₁ rises through zero with an ε₂ under 2, or under 5 if that zero is sharp. The strongest peak of energy loss can lie far higher."], "values": {"unscreened_plasma_energy_of_free_electrons_eV": 1.46, "polarisation_of_plasmon_and_onset": "none, as they are those of the mean ε", "lowest_plasmon_eV": 0.99, "interband_onset_eV": null, "width_of_clear_window_above_plasmon_eV": 0.0, "reflectance_percent": {"450 nm": 36, "550 nm": 25, "633 nm": 21, "650 nm": 20}, "permittivity_at_633_nm": {"ε1": 7.2, "ε2": 0.1}, "interband_ε2": {"0.5 eV": 11, "0.75 eV": 6.3, "1 eV": 1.6, "1.25 eV": 0.49, "1.5 eV": 0.27, "2 eV": 0.06, "3 eV": 11, "5 eV": 8.8}, "colour_CIELAB": {"L*": 57, "a*": 0, "b*": -15, "C*": 15}, "sunlight_absorbed_by_an_opaque_piece_percent": 76, "daylight_through_a_10_nm_film_percent": 81, "width_of_hyperbolic_range_eV": 0.0, "absorption_of_a_small_sphere_in_water_um2_per_um3": {"400 to 700 nm": 3.8, "700 to 1350 nm": 3.3}, "mean_interband_ε2_from_800_to_2500_nm": 3.0}, "structure": {"cell": {"a": 9.361, "c": 9.281}, "sites": [["Sr", "8g", 0.0673, 0.3131, 0.9369], ["Sr", "8g", 0.0738, 0.1687, 0.3093], ["P", "2a", 0, 0, 0], ["P", "8g", 0.128, 0.2483, 0.623], ["Te", "2c", 0, 0.5, 0.25]], "relaxed_in": "r²SCAN+rVV10", "starting_structure": "a guess, made by putting other elements into another crystal's structure, and relaxing or resizing it with learned potentials"}, "ground_state": {"method": "r²SCAN+rVV10", "program": "dft", "energy_above_hull_meV_per_atom": 16, "magnetic_order": "none"}, "notes_on_the_results": {"notes": ["The free electrons' plasma energy is 1.46 eV (1.4 across c and 1.5 along c). With the transitions between bands, the lowest plasmon lies at 0.99 eV, where the mean ε₁ rises through zero and ε₂, with the free electrons' part, is 2.0. By axis, the lowest plasmons are: 1.01 eV across c and none under 8 eV (a zero at 0.27 eV is too damped) along c.", "Up to 8 eV, the mean ε₂ of the transitions between bands has local peaks of 11 at 3.0 eV and 9.3 at 5.2 eV. It is already over 1 at 0.3 eV, the lowest energy that is looked at, so no onset is given. But it falls under 1 higher up. Counting only energies below 5 eV, it stays there longest from 1.07 eV, and that stretch ends at 2.49 eV. It is over 1 at the plasmon, so no clear window, in which it would stay under 1, opens there.", "Between 0.5 and 5 eV, a small sphere of it in water absorbs with its most prominent peak at 0.92 eV, where its cross-section for each volume is 18 μm² per μm³ and ε is −1.3 + 3.6i for the polarisation that absorbs most. By 5 eV that cross-section has risen further, to 33. The sphere's plasmon needs ε₁ near −3.5 and a small ε₂.", "From 5.53 eV to 5.70 eV, ε₁ is negative for one polarisation and positive for another. But to count as hyperbolic it has to be larger in size than ε₂ in both, and no such range is 0.05 eV wide. Within that stretch it comes nearest at 5.60 eV, where ε is −0.53 + 8.0i across c and 0.53 + 8.1i along c.", "The remaining notes are on the crystal's structure and ground state.", "The ground state's Fermi level lies about 0.3 eV below a gap of about 2.0 eV, with 1 hole between them for every 14 atoms."]}, "run_times": {"this_property": ["r²SCAN+rVV10 single point with independent-particle optics (14 atoms, 192 k-points, 211 bands, k·p interpolation between the k-points): 63 s on 16 vCPUs (AMD EPYC)."]}}